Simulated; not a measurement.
{"fragment": "N", "formula": "N", "face": "Ir(211)", "about": "Part of a network of reactions for the thermal atomic layer deposition of Ir on itself. The slab was cut from the crystal at rev-vdW-DF2's lattice (a = 3.859 Å), and is 8.5 Å thick, with its lowest 50% of atoms held. It has (111) terraces three atoms wide, between (100) steps. In rev-vdW-DF2's tests of this slab with Cl, CO and an adatom, a finer k-mesh than the energies' moved an energy of adsorption by up to 0.008 eV (0.4%), a wider cell (where the site was the same) by 0.009 eV (0.5%), and more held layers by 0.02 eV (1.2%), where the percentages are of those energies' mean size.", "method": "Plane-wave PAW DFT. rev-vdW-DF2 made the structures and vibrations, from starts that learned potentials proposed, and r²SCAN+rVV10, optB88-vdW and RPBE are single points on those structures. optB88-vdW is close kin to rev-vdW-DF2, so their agreement shows little, and RPBE has no dispersion, so it binds large fragments too weakly. A star marks what is adsorbed. Each fragment is alone in its cell on a clean face, where a film that grows is crowded and rough. Energies are electronic, with no zero-point energy unless they say so. The slab is Ir72, with its lowest 36 atoms held, in a cell of 1.09 nm² by 22.5 Å, with a dipole correction. Its k-mesh is 2×2 shifted for structures and 3×3 shifted for energies, which are extrapolated from a Gaussian smearing of 0.2 eV. Each energy had a search for lower electronic states. rev-vdW-DF2's also tested for a magnet, and the other methods have spin only where it found one. Free molecules and solids were relaxed in rev-vdW-DF2 too, in cells and meshes of their own, and each method has one cutoff for them and the slab. Atoms count as bonded within 1.22 times the sum of their covalent radii plus 0.1 Å, and hollows of different stacking aren't told apart. Wavenumbers are with the slab held still, so by the reduced mass the stretch of a bond to one of its atoms is too low, by up to about half where that atom is much the lighter.", "search": "The learned potential PET-MAD relaxed 32 starts, which were made by docking it at random sites. Another learned potential relaxed 48 more starts. DFT relaxed 2 of the proposed structures.", "known_errors": ["Against 9 binding energies of H, O and small molecules on Ru, Rh and Ir, derived from measurements, the mean absolute error was 0.33 eV (29% of the mean size) in rev-vdW-DF2, 0.49 (43%) in r²SCAN+rVV10, 0.33 (29%) in optB88-vdW and 0.29 (25%) in RPBE. In rev-vdW-DF2, all of them were too strong. RPBE's error is mostly that of NH₃ and two alkanes, which it binds too weakly or not at all. In rev-vdW-DF2, 7 differences between them of over 0.2 eV (0.61 on average) were 25% off, and 100% had the right sign. So rev-vdW-DF2 missed our pass mark (0.2 eV and 25%, with differences under 50% off and 85% right in sign). Trends between faces are barely tested. No measured case had a halogen, a precursor or a large ligand, or was on Mo or a compound.", "A random 75 early fragments were searched again, about three times as hard and from another seed. In rev-vdW-DF2 that found a state over 0.1 eV lower (3% of a mean formation energy) in 6 of them, by at most 0.8 eV. The larger ones among them had had about 50 to 65 starts on PET-MAD, where later ones have 112."], "formation_energy_eV": {"reaction": "NH3(g) → N* + 1.5 H2(g)", "rev-vdW-DF2": 0.2, "r²SCAN+rVV10": 0.23, "optB88-vdW": 0.17, "RPBE": 0.47, "range": "0.30 eV, 112% of their mean size (0.06 eV without RPBE)", "signs": "agree"}, "in_rev-vdW-DF2": {"bonded": "N to 2 Ir", "bonds_to_the_slab_Å": {"N1–Ir(s)": [1.84, 1.84]}, "bader_charge_e": -0.68, "work_function_eV": {"clean": 5.53, "with_it": 5.69}, "d_band_centre_of_the_bonded_atoms_when_clean_eV": -1.9, "largest_move_of_a_slab_atom_Å": 0.17, "wavenumbers_cm-1": "189 569 611", "poses_and_their_eV_above_it_on_the_structures_mesh": [["N to 2 Ir", 0.0], ["N to 3 Ir", 0.1]], "structure_Å": "N1 0.00 0.00 1.22; Ir(s) -1.29 0.72 0.13; Ir(s) 0.97 -1.12 0.13"}, "run_times": ["a search for a fragment's poses with the learned potential PET-MAD (73 atoms): 43 s on 16 vCPUs (Intel Xeon).", "relaxations with a learned potential, and not DFT (73 atoms): 3 s on one shared H100.", "rev-vdW-DF2 relaxation of a slab, 3 runs (72 to 73 atoms): 37 to 86 s each on 16 vCPUs (AMD EPYC, Intel Xeon).", "rev-vdW-DF2 single point on a slab, with a search for lower electronic states, 4 runs (72 to 73 atoms): 26 to 581 s each on 16 vCPUs (AMD EPYC, Intel Xeon).", "r²SCAN+rVV10 single point on a slab, with a search for lower electronic states, 2 runs (72 to 73 atoms): 165 to 312 s each on 16 vCPUs (AMD EPYC, Intel Xeon).", "optB88-vdW single point on a slab, with a search for lower electronic states, 2 runs (72 to 73 atoms): 40 to 48 s each on 16 vCPUs (AMD EPYC).", "RPBE single point on a slab, with a search for lower electronic states, 2 runs (72 to 73 atoms): 47 to 99 s each on 16 vCPUs (AMD EPYC, Intel Xeon).", "rev-vdW-DF2 force constants of an adsorbate by finite differences in the DFT code (73 atoms): 241 s on 16 vCPUs (Intel Xeon)."]}